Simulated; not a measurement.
{"formula": "Rb2K2Hg2O", "space_group": "C2/m", "property": "band gap", "method": {"name": "HSE06, without phonons or spin–orbit coupling, but for the values that name the coupling", "program": "dft", "known_error": "In our tests HSE06 closed several narrow gaps, of up to 0.3 eV, and an optical one of 0.75 eV. A zero can also be false where the real crystal has a lower symmetry."}, "notes": ["The calculation keeps the crystal's symmetry, so it could miss a gap that needs orbitals or charges to order, or atoms to pair."], "values": {"band_gap_eV": 0.0, "band_gap_with_spin_orbit_eV": 0.0}, "structure": {"cell": {"a": 16.389, "b": 4.216, "c": 7.225, "beta": 93.7}, "sites": [["Rb", "4i", 0.4698, 0, 0.2395], ["K", "4i", 0.1502, 0, 0.1112], ["Hg", "4i", 0.21, 0, 0.6053], ["O", "2a", 0, 0, 0]], "relaxed_in": "r²SCAN", "starting_structure": "a calculated one from the Alexandria database"}, "ground_state": {"method": "r²SCAN", "program": "dft", "energy_above_hull_meV_per_atom": 60, "band_gap_eV": 0.0, "band_gap_with_spin_orbit_eV": 0.0, "magnetic_order": "none"}, "notes_on_the_results": {"notes": ["The valence and conduction bands overlap, by at least 0.36 eV.", "When HSE06 is made self-consistent with spin–orbit coupling, any gap is still under 0.05 eV."]}, "run_times": {"this_property": ["HSE06 single point with band energies (7 atoms, 80 k-points, bands at 5 k-points): 39 s on 16 vCPUs (Intel Xeon).", "HSE06+SOC single point with band energies (7 atoms, 80 k-points, bands at 2 k-points): 2.8 min on 32 vCPUs (Intel Xeon).", "Together these used 99 vCPU-minutes."]}}